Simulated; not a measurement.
{"material": "amorphous Al₇₆Si₂₄ oxynitride with 23% N", "family": "amorphous high-κ oxides", "design": {"base": "Al", "second": "Si", "second_percent": 24, "third": null, "third_percent": 0, "fourth": null, "fourth_percent": 0, "nitrogen": 23}, "nominal_atomic_percent": {"Al": 30.98, "N": 13.62, "O": 45.61, "Si": 9.78}, "method": "One cell of this glass, which learned potentials quenched from the melt and DFT then relaxed. One cell's values scatter about the glass's. Springs kept the hot anions from pairing. So fast a quench leaves more disorder than a real glass has, and the composition may really crystallise or unmix. VASP then calculated the cells in r²SCAN+rVV10 at one k-point, without spin. A cell counts as relaxed if no force is over 0.15 eV/Å. A learned potential proposes how the ions follow a strain or a field, and directions in which it slides are pinned. That can leave one cell's modulus a fifth too high. The moduli are Voigt's averages, an upper bound. Neighbours are counted within 1.32 times the cation's usual distance to its three nearest anions, and their means are over the cations. The mean bond length averages each kind of bond's median. The formation energy is from the elements' crystals and molecules, whose runs had their own cutoff and k-meshes, with no correction. The electrons' responses are plain r²SCAN's. The spectrum is of independent electrons on a finer mesh, with the empty bands raised by HSE06's shift. Tauc's line is fitted where α is 30,000 to 200,000 per cm, and no gap is given where it ends well below the cells' lowest transitions. The index is at 633 nm, from ε∞ in a finite field, with that spectrum's dispersion.", "check_against_measurements": {"summary": "Against measurements on dense films and bulk glasses of oxides and oxynitrides, this method's mean error, and its root-mean-square error in a change, were: density 1% low and 5% (45 cases); Young's modulus 18% low and 21% (29 cases); index 1% high and 3% (34 cases); dielectric constant κ 3% low and 37% (76 cases); Tauc gap 13% low and 23% (31 cases, and 1 with no value). Over amorphous materials of all sorts, they were 1% high and 2% for 50 bond lengths, and 1% high and 13% for 53 coordination numbers. No formation energy or thermal conductivity was compared.", "properties": {"density": {"bar": "met", "least_change_taken_as_resolved": "12%"}, "Young's modulus": {"bar": "missed, with an error in a change of 21% (23% among films), against a bar of 11% and 64% for predicting no change", "least_change_taken_as_resolved": "26%"}, "refractive index": {"bar": "missed, with an error in a change of 4.1% among films, against a bar of 3.5% and 19% for predicting no change", "least_change_taken_as_resolved": "7%"}, "dielectric constant κ": {"bar": "missed, with an error in a change of 37% (45% among films), against a bar of 15% and 90% for predicting no change", "least_change_taken_as_resolved": "57%"}, "Tauc gap": {"bar": "missed, with an error in a change of 23%, against a bar of 9% and 39% for predicting no change", "least_change_taken_as_resolved": "26%"}, "mean bond length": {"bar": "missed, with an error in a change of 2.7% among films, against a bar of 2% and 22% for predicting no change", "least_change_taken_as_resolved": "4%"}, "mean coordination number": {"bar": "missed, with an error in a change of 13% (15% among films), against a bar of 10% and 69% for predicting no change", "least_change_taken_as_resolved": "17%"}}}, "atoms_in_the_cell": {"Al": 32, "N": 14, "O": 47, "Si": 10}, "density_g_per_cm3": 2.921, "youngs_modulus_gpa": 138.795, "mean_coordination": 4.19, "mean_bond_length_angstrom": 1.787, "formation_energy_ev_per_atom": -2.654, "static_dielectric_constant": 8.091, "refractive_index": 1.727, "tauc_gap_ev": 4.97, "bulk_modulus_gpa": 100.32, "shear_modulus_gpa": 54.669, "electronic_dielectric_constant": 2.924, "hse06_gap_between_levels_at_gamma_ev": 4.148, "failures": [], "structure_from_the_learned_potential": {"cubic_cell_side_angstrom": 10.606, "positions_angstrom": {"Al": [[5.783, 6.827, 1.836], [4.838, 8.264, 9.766], [8.758, 8.84, 8.384], [8.43, 0.666, 10.086], [0.482, 5.415, 6.788], [7.16, 2.879, 4.53], [1.171, 7.62, 8.128], [4.494, 9.391, 2.114], [2.548, 7.37, 5.289], [5.527, 8.066, 4.85], [3.599, 0.168, 9.843], [0.788, 10.365, 8.145], [9.447, 9.679, 2.352], [1.739, 2.382, 6.309], [6.581, 3.392, 9.277], [3.502, 0.748, 4.465], [7.973, 9.685, 5.305], [1.524, 1.57, 0.126], [7.835, 8.123, 0.148], [4.172, 4.181, 0.796], [8.656, 6.783, 2.825], [5.517, 5.975, 7.394], [6.551, 0.194, 3.366], [1.652, 9.332, 3.002], [5.29, 3.281, 6.72], [8.931, 1.866, 2.317], [1.695, 5.641, 10.083], [8.07, 7.01, 5.997], [3.322, 6.58, 2.835], [9.359, 5.847, 8.762], [7.084, 4.166, 1.692], [0.048, 0.671, 4.872]], "N": [[8.24, 8.65, 6.722], [3.697, 9.204, 0.397], [1.849, 1.577, 4.538], [3.08, 4.475, 9.945], [4.099, 3.292, 5.106], [9.146, 5.672, 6.885], [0.587, 5.871, 8.607], [6.71, 4.47, 7.603], [0.501, 1.022, 6.742], [1.527, 4.194, 5.969], [1.655, 10.484, 9.798], [4.857, 7.789, 3.104], [3.353, 1.872, 10.347], [8.734, 3.425, 1.48]], "O": [[3.254, 5.874, 4.563], [3.968, 8.287, 5.96], [5.951, 3.996, 0.31], [1.938, 7.604, 9.835], [9.133, 0.454, 1.202], [2.111, 7.813, 3.686], [6.196, 9.722, 4.865], [2.577, 2.485, 7.825], [7.308, 5.933, 1.997], [7.531, 1.691, 3.324], [8.769, 4.438, 9.629], [4.454, 5.737, 1.65], [9.046, 2.917, 7.224], [10.518, 8.825, 8.394], [3.737, 3.31, 2.28], [4.108, 5.007, 6.89], [10.17, 6.005, 2.931], [1.024, 9.013, 1.403], [8.233, 9.979, 3.556], [9.377, 0.508, 8.512], [4.971, 2.882, 8.48], [0.042, 2.464, 10.259], [3.213, 10.124, 3.177], [1.297, 7.008, 6.403], [6.122, 7.778, 0.365], [0.147, 9.887, 3.699], [8.101, 7.402, 4.304], [8.122, 4.182, 5.068], [10.169, 1.911, 3.597], [0.245, 4.897, 0.56], [6.217, 6.812, 5.968], [1.386, 1.415, 1.846], [8.892, 0.631, 5.736], [7.904, 9.598, 9.815], [4.971, 7.06, 8.599], [5.961, 10.22, 1.869], [8.53, 7.259, 9.382], [6.457, 2.243, 5.951], [2.123, 9.202, 7.458], [1.986, 6.088, 1.697], [3.735, 0.262, 6.129], [8.819, 8.154, 1.624], [1.135, 3.887, 2.899], [6.128, 3.745, 3.234], [4.425, 9.753, 8.508], [4.977, 1.368, 3.668], [7.4, 1.953, 9.742]], "Si": [[3.653, 9.563, 7.024], [0.684, 5.229, 2.145], [9.46, 1.369, 7.12], [3.134, 4.581, 5.61], [1.151, 2.297, 3.156], [3.409, 3.017, 9.094], [4.664, 2.995, 3.531], [8.182, 4.24, 6.689], [9.698, 3.695, 0.133], [1.963, 9.022, 0.087]]}}, "structure_relaxed_by_dft": {"cubic_cell_side_angstrom": 10.595, "positions_angstrom": {"Al": [[5.78, 6.822, 1.84], [4.833, 8.252, 9.755], [8.737, 8.841, 8.376], [8.426, 0.667, 10.083], [0.479, 5.407, 6.78], [7.152, 2.874, 4.528], [1.169, 7.604, 8.121], [4.49, 9.387, 2.11], [2.547, 7.363, 5.286], [5.518, 8.061, 4.844], [3.581, 0.156, 9.836], [0.773, 10.348, 8.14], [9.445, 9.66, 2.354], [1.736, 2.378, 6.311], [6.575, 3.396, 9.263], [3.504, 0.749, 4.462], [7.956, 9.685, 5.298], [1.52, 1.569, 0.126], [7.823, 8.114, 0.152], [4.17, 4.19, 0.79], [8.649, 6.776, 2.825], [5.519, 5.966, 7.38], [6.546, 0.2, 3.35], [1.646, 9.326, 3.005], [5.279, 3.29, 6.714], [8.928, 1.858, 2.322], [1.692, 5.635, 10.077], [8.053, 7.011, 5.995], [3.32, 6.574, 2.835], [9.349, 5.848, 8.754], [7.082, 4.161, 1.687], [0.049, 0.673, 4.871]], "N": [[8.173, 8.652, 6.728], [3.681, 9.179, 0.4], [1.851, 1.577, 4.535], [3.076, 4.469, 9.931], [4.099, 3.289, 5.089], [9.134, 5.678, 6.877], [0.587, 5.853, 8.598], [6.71, 4.468, 7.594], [0.501, 1.013, 6.733], [1.526, 4.186, 5.96], [1.644, 10.466, 9.793], [4.853, 7.787, 3.103], [3.352, 1.856, 10.342], [8.732, 3.418, 1.482]], "O": [[3.254, 5.87, 4.56], [3.972, 8.273, 5.959], [5.953, 4.001, 0.302], [1.921, 7.589, 9.829], [9.135, 0.454, 1.204], [2.11, 7.807, 3.682], [6.18, 9.718, 4.844], [2.575, 2.464, 7.823], [7.304, 5.927, 1.999], [7.519, 1.694, 3.315], [8.754, 4.441, 9.617], [4.45, 5.735, 1.653], [9.051, 2.918, 7.223], [10.496, 8.804, 8.363], [3.736, 3.3, 2.26], [4.119, 4.99, 6.876], [10.161, 5.998, 2.928], [1.004, 9.003, 1.411], [8.224, 9.975, 3.547], [9.381, 0.5, 8.512], [4.968, 2.886, 8.473], [0.045, 2.466, 10.234], [3.209, 10.12, 3.17], [1.3, 6.997, 6.401], [6.109, 7.766, 0.363], [0.146, 9.871, 3.713], [8.113, 7.406, 4.306], [8.138, 4.162, 5.06], [10.157, 1.915, 3.606], [0.247, 4.888, 0.556], [6.204, 6.783, 5.937], [1.368, 1.414, 1.843], [8.877, 0.633, 5.733], [7.898, 9.595, 9.817], [4.969, 7.057, 8.578], [5.955, 10.214, 1.852], [8.523, 7.257, 9.377], [6.449, 2.25, 5.954], [2.12, 9.189, 7.451], [1.989, 6.09, 1.69], [3.724, 0.261, 6.126], [8.81, 8.143, 1.624], [1.141, 3.885, 2.897], [6.129, 3.745, 3.227], [4.422, 9.735, 8.507], [4.98, 1.367, 3.664], [7.408, 1.959, 9.716]], "Si": [[3.653, 9.548, 7.018], [0.688, 5.225, 2.139], [9.454, 1.367, 7.117], [3.131, 4.572, 5.601], [1.153, 2.296, 3.16], [3.408, 3.004, 9.096], [4.662, 2.994, 3.513], [8.183, 4.24, 6.684], [9.683, 3.69, 0.128], [1.947, 9.008, 0.092]]}}, "run_times": ["melt and quench on the learned potential PET-MAD-S 1.6 (with VASP's single points, to correct its pressure), 6 runs (103 atoms): 3,864 to 8,175 s each on 4 vCPUs (AMD EPYC, Intel Xeon).", "r²SCAN+rVV10 relaxation in VASP, 6 runs (103 atoms): 171 to 315 s each on 16 vCPUs (AMD EPYC, Intel Xeon).", "r²SCAN response to a field in VASP, 4 runs (103 atoms): 469 to 997 s each on 16 vCPUs (AMD EPYC, Intel Xeon).", "r²SCAN+rVV10 force constants in VASP, 4 runs (103 atoms): 338 to 977 s each on 16 vCPUs (AMD EPYC, Intel Xeon).", "r²SCAN+rVV10 elastic constants in VASP, with no result: 786 s on 16 vCPUs (AMD EPYC).", "HSE06 levels in VASP, 4 runs (103 atoms): 137 to 350 s each on 16 vCPUs (AMD EPYC).", "r²SCAN optical spectrum in VASP, 4 runs (103 atoms): 425 to 549 s each on 16 vCPUs (AMD EPYC, Intel Xeon).", "r²SCAN+rVV10 elastic constants in VASP, 5 runs (103 atoms): 556 to 834 s each on 16 vCPUs (AMD EPYC, Intel Xeon)."]}